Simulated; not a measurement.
{"formula": "LiF", "space_group": "Fm-3m", "property": "the electronic and static permittivities, Born charges and optical vibrations at Γ", "method": {"name": "the dielectric response, starting from the crystal as relaxed in HSE06", "program": "our DFT code", "run_in": "HSE06", "as_run": ["Our DFT code calculated the response to a field and the vibrations at Γ by perturbation theory in HSE06, for the relaxed crystal."], "by_quantity": ["birefringence: HSE06, of the electrons alone, at long wavelengths; in size", "refractive index: HSE06, of the electrons alone, at long wavelengths"], "in_general": "Perturbation theory gives the electronic permittivity and, except in most magnets, the Born charges. Where it can't take the ground state's functional, another stands in. Harmonic vibrations give the ions' part. Against measurements, r²SCAN's electronic permittivity was typically 5% off (HSE06's 2%), at worst 31% high or 66% low, and the top frequency 3%. Across 120 crystals, r²SCAN's static permittivity was typically 4% off below 20, and 21% above. Our DFT code gives the electrons' response and force constants. A repeat uses VASP. Our own scripts take slopes where runs give only forces or Berry phases, impose symmetry and sum rules, find the modes, and apply Gonze and Lee's formulas."}, "notes": ["Our DFT code calculated the response to a field and the vibrations at Γ by perturbation theory in HSE06, for the relaxed crystal."], "values": {"electronic_permittivity": 1.96, "static_permittivity": 10.1, "refractive_index": 1.4, "birefringence": 0, "lowest_optical_vibration_at_Γ_in_cm⁻¹": 287, "highest_vibration_at_Γ_without_the_longitudinal_shift_in_cm⁻¹": 287, "highest_vibration_at_Γ_with_the_longitudinal_shift_in_cm⁻¹": 650}, "structure": {"cell": {"a": 4.011}, "sites": [["Li", "4a", 0, 0, 0], ["F", "4b", 0.5, 0.5, 0.5]], "relaxed_in": "HSE06", "starting_structure": "a measured one from the Crystallography Open Database"}, "notes_on_the_results": {"notes": ["Electronic permittivity ε∞, with the ions held: 1.96. Well below the gap and above the vibrations, the mean gives a refractive index of 1.400.", "Born charges in e, as means over directions: Li +1.05, F −1.05.", "Static permittivity, with the ions free and the cell held: 10.1. The ions' part comes from the vibration at 287 cm⁻¹, whose kinetic energy is 73% Li and 27% F.", "Optical vibrations at Γ, without the longitudinal shift, in cm⁻¹: 287* (×3). Those marked * are infrared-active. With the field that a long polar wave brings, the highest frequency in any direction is 650 cm⁻¹."]}, "run_times": {"this_calculation": ["Our DFT code, HSE06 DFPT Γ-point phonons with their ground state (2 atoms, 8×8×8 k-mesh): 7 s on 16 vCPUs (Intel Xeon).", "Our DFT code, HSE06 single point (2 atoms, 5×5×5 k-mesh): 2 s on 16 vCPUs (Intel Xeon).", "Our DFT code, HSE06 DFPT permittivity and Born charges with their ground state (2 atoms, 5×5×5 k-mesh): 6 s on 16 vCPUs (Intel Xeon).", "Together these used 4.0 vCPU-minutes."]}}